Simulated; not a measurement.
{"formula": "Ba2AuAs", "space_group": "Fm-3m", "property": "large polarons", "method": {"name": "r²SCAN+rVV10, by Fröhlich's model and Feynman's solution of it, from the band masses, the Born charges and the vibrations at Γ, with the response to a field in r²SCAN", "program": "dft", "known_error": "In our tests on six simple semiconductors and halides, the electrons' coupling lay within 20% of the value that follows from measurements in five (listed by Devreese, arXiv:cond-mat/0004497) and was half of it in CuCl (whose measured phonon we took from memory), and holes, edges of d or f bands and compounds of Pb, Bi or Po weren't tested."}, "notes": ["Spin–orbit coupling is left out. Where an edge is made of the levels of Au or As, other than s levels, it can change that carrier's mass severalfold, and the other values change with the mass.", "Masses are in electron masses, at the polar phonons' energy from each band edge, and α is the Fröhlich coupling. The model leaves out short-range forces, which can trap a carrier whatever its α.", "Here k is in the reciprocal vectors of the cell that is given."], "caution": "Some of these results are doubtful; see the notes after them.", "values": {"electron_frohlich_coupling": 0.374, "electron_polaron_binding_meV": 6.9, "electron_polaron_mass_m_e": 0.17, "hole_frohlich_coupling": null, "hole_polaron_binding_meV": null, "hole_polaron_mass_m_e": null, "mean_longitudinal_polar_phonon_meV": 18}, "structure": {"cell": {"a": 7.918}, "sites": [["Ba", "8c", 0.25, 0.25, 0.25], ["Au", "4a", 0, 0, 0], ["As", "4b", 0.5, 0.5, 0.5]], "relaxed_in": "r²SCAN+rVV10", "starting_structure": "a calculated one from the Open Quantum Materials Database"}, "ground_state": {"method": "r²SCAN+rVV10", "program": "dft", "energy_above_hull_meV_per_atom": 16, "magnetic_order": "none"}, "notes_on_the_results": {"notes": ["ε∞ is 15.65 and ε₀ is 29.7, and 1/ε∞ − 1/ε₀, as a mean over directions, is 0.0302. The longitudinal polar modes that screen most lie at about 18 meV.", "Electrons, at a point near k = (0.46, 0.01, 0): the conductivity mass is 0.16, and α uses ⟨√m⟩² = 0.21. Summed over the polar modes, α is 0.37, and with a mean phonon of 18 meV the length √(ħ/2mω) is 31.8 Å. The polaron is bound by 6.9 meV, and its mass is 0.17. With the band's anisotropy, the coupling adds to the polaron's mass, to first order, as α = 0.49 would in a round band. By direction and band, the masses run from about 0.069 to 0.45 or more, so one mass stands for them only roughly.", "Holes, at L: the conductivity mass is 0.46, and α uses ⟨√m⟩² = 0.41. Summed over the polar modes, α is 0.52, and with a mean phonon of 18 meV the length √(ħ/2mω) is 22.7 Å. The polaron is bound by 9.7 meV, and its mass is 0.52. With the band's anisotropy, the coupling adds to the polaron's mass, to first order, as α = 0.77 would in a round band. By direction and band, the masses run from about 0.16 to 70 or more, so one mass stands for them only roughly. The conductivity mass and the polaron's mass are unsure, since they depend on how the band is interpolated and averaged between the calculated directions. None of these numbers for the holes counts as a value, since in some directions their band turns back short of the energy at which its mass is fitted, so that the fitted masses jump from one direction to the next.", "Each band within 0.12 eV of an edge is calculated out to 0.4 Å⁻¹ from it, and interpolated smoothly between the calculated directions. The conductivity mass is from the carriers' mean squared speed in those bands, by Boltzmann's weights. Their kT is set to two fifths of the phonons' energy, so that a parabolic band's current would be carried at that energy.", "For the coupling and the range of masses, a band is taken as a parabola in each direction, which understates α and the polaron's mass where it flattens further out. Where it doesn't reach the phonons' energy, the parabola is fitted where it comes nearest to that, and is rough. In the coupling, a split-off band counts by its Boltzmann factor at 300 K, or is left out if it's over 0.04 eV away and flat in some direction. A polaron's mass is the conductivity mass times the factor that Feynman's whole solution gives for the ellipsoid that best fits its band.", "With so narrow a calculated gap, ε∞ and a light band's mass can be far off, and the polarons' values with them.", "The remaining notes are on the crystal's structure and ground state.", "At its size, the gap in r²SCAN+rVV10 is typically 20 to 40% too narrow, by our tests, and can be under half the real one."]}, "run_times": {"this_property": ["r²SCAN+rVV10 finite-difference Γ-point phonons with their ground state (4 atoms, 6×6×6 k-mesh): 29 s on 4 vCPUs (AMD EPYC).", "r²SCAN DFPT permittivity and Born charges with their ground state (4 atoms, 6×6×6 k-mesh, 8×8×8 k-mesh for the density and further k-points of its own for the field's response): 41 s on 4 vCPUs (AMD EPYC).", "r²SCAN+rVV10 single point with band energies, 3 runs (4 atoms, 4×4×4 k-mesh): from 5 s (bands at 1 k-point) to 14 s (bands at 197 k-points) on 4 vCPUs (Intel Xeon), summing to 26 s.", "Together these used 6.4 vCPU-minutes."]}}